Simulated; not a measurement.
{"step": "Ga–H + H′₂ → Ga–H′ + HH′", "site": "a dangling bond on Ga, backed by three N", "place": "0.6 Å into the Al₀.₂₅Ga₀.₇₅N from interface 1, the metal face, (0001), of Al₀.₂₅Ga₀.₇₅N under SiO₂", "stack": "SiO₂ on the polar faces of Al₀.₂₅Ga₀.₇₅N", "series": ["a molecule that takes the H off one passivated site (at H156, a dangling bond on Ga, backed by three N) in a stack of SiO₂ on the polar faces of Al₀.₂₅Ga₀.₇₅N, by the molecule", "the step X–H + H′₂ → X–H′ + HH′ (X is the site's own atom), at the dangling bonds in a stack of SiO₂ on the polar faces of Al₀.₂₅Ga₀.₇₅N"], "model": "The clean cell has 266 atoms and is 11.5 × 11.5 Å in the plane. It repeats 12 Å of Al₀.₂₅Ga₀.₇₅N and 13 Å of amorphous SiO₂, with no vacuum. In the plane the Al₀.₂₅Ga₀.₇₅N has r²SCAN's lattice constant of GaN (a = 3.184 Å). About a quarter of each plane's cations are Al, at random, but its band edges are an ordered alloy's. The film is one small, fully bonded network of about 2.3 g/cm³, which stands in for the glass. Interface 1 has nine Ga–O and three Al–O bonds to the film. Interface 2 has seven N–Si and four N–Ga bonds to the film, with four Ga atoms in the film beside it. Both faces' bonding was chosen by counting electrons, to fill every bond and to offset the crystal's polarisation. The cell has one threefold Al atom and three threefold O atoms. The cell began with the bonds of a model of SiO₂ on the polar faces of GaN. That is one of 48 networks that were annealed by switching bonds under a model of springs, with six H atoms on chosen sorts of site. The learned potential PET-MAD relaxed the lowest, and r²SCAN chose among eight for a low energy, a clean gap, a small field in the channel and a usual density. The cell was aged until 47 anneals and pushes with PET-MAD proposed nothing that r²SCAN put 0.01 eV lower. r²SCAN then relaxed its atoms and its period. A real interface has many local structures, and this is only one.", "method": "Plane-wave PAW DFT in our DFT code, with waves that fade out about a cutoff of 510 eV and end at 561, the one k-point (¼, ¼, ¼) and 0.01 eV of Gaussian smearing. A model of springs sketched routes for this step, with its possible partners and the sides from which they meet. PET-MAD and another learned potential followed those, and proposed 2 routes. The meta-GGA r²SCAN took a single point at each one's top, and relaxed the ends of each, with all atoms free in a fixed lattice. It ran a climbing-image nudged elastic band of five inner images on 2 of them, and the one with about the lowest top is given, with a preference for the named bonds and for low ends. The screened hybrid HSE06 then relaxed that route's ends and band again. The values in the double range-separated hybrid HISS are single points on HSE06's structures. The values in r²SCAN+rVV10 and the GGA RPBE are single points on r²SCAN's structures. The periodic images of each stage's fitted dipole are removed by this study's own model of layered dielectrics. Every functional's start, top and end were solved with a search for lower electronic states. This is one step at one site of one model, and another mechanism can be lower. The energies have no vibrations, tunnelling or temperature.", "known_errors": "Against 10 measured activation energies of H₂'s reaction with dangling bonds and of the H's loss, with zero-point terms, HSE06 was 0.35 eV off on average (16% of their size). That missed our marks, but beat predicting no change between like cases. The others' mean misses were: HISS 0.36 eV (17%), r²SCAN 0.39 eV (18%). At the Si and Ge of a channel, its barriers counted from H₂ in the gas were on average 0.33 eV too low (21%), and its energies to free an H atom 0.48 eV too high (18%). Some of the measured barriers count from H₂ dissolved in the oxide, which could move that first error by 0.1 eV (6%) either way. Those are all in Si, SiGe, SiC or SiO₂, and no other material's, passivant's or step's energy was checked. In 162 cases drawn at random, a wider search from another seed found a top over 0.1 eV lower in r²SCAN for 11, by up to 1.05 eV (65% of its barrier). In 124 cases, VASP's r²SCAN barrier on the same structures differed by 0.01 eV on average (0.9%).", "notes": ["In HSE06 the path passes a well of at least 0.32 eV, so it is more than one step, and only one of its tops was climbed.", "In r²SCAN the path passes a well of at least 0.26 eV, so it is more than one step, and only one of its tops was climbed."], "conventions": "The reaction energy is the end's less the start's. Each is this route's own local minimum, with the reactants or the products side by side, and their lowest form can lie well under it. Atoms keep their numbers in the clean stack, but for added ones and the site's own H, which follow those, and z runs across the layers. Each near atom is given in one periodic image, so a bond may cross the cell's edge. An IAO charge is an atom's charge in our DFT code's intrinsic atomic orbitals.", "bonds_in_HSE06": {"broken": ["Ga138–H267", "H268–H269"], "formed": ["Ga138–H268", "H267–H269"]}, "barrier_eV": {"HSE06": 0.57, "HISS": 0.66, "r²SCAN": 0.52, "r²SCAN+rVV10": 0.52, "RPBE": 0.58}, "reverse_barrier_eV": {"HSE06": 0.57, "HISS": 0.66, "r²SCAN": 0.52, "r²SCAN+rVV10": 0.52, "RPBE": 0.57}, "reaction_energy_eV": {"HSE06": 0.0, "HISS": 0.0, "r²SCAN": 0.0, "r²SCAN+rVV10": 0.0, "RPBE": 0.0}, "eV over the neutral passivated site alone and H₂ in the gas": {"start": {"HSE06": 0.04, "HISS": -0.11, "r²SCAN": 0.01, "r²SCAN+rVV10": -0.08, "RPBE": 0.52}, "top": {"HSE06": 0.61, "HISS": 0.55, "r²SCAN": 0.54, "r²SCAN+rVV10": 0.45, "RPBE": 1.09}, "end": {"HSE06": 0.04, "HISS": -0.11, "r²SCAN": 0.01, "r²SCAN+rVV10": -0.08, "RPBE": 0.52}}, "agreement_of_the_functionals": {"spread_of_the_barrier": "0.14 eV, or 25% of HSE06's barrier", "all_give_the_reaction_energy_one_sign": true}, "paths": {"HSE06": {"distance_along_it_angstrom": [0.0, 1.08, 2.65, 4.1, 5.16, 6.68, 8.32], "uncorrected_energy_eV": [0.0, 0.0, 0.57, 0.24, 0.25, 0.56, 0.0], "lengths_angstrom": {"Ga138–H267": [1.53, 1.53, 1.71, 2.03, 2.03, 2.17, 3.27], "Ga138–H268": [3.56, 3.23, 2.18, 2.04, 2.02, 1.75, 1.53], "H267–H269": [2.62, 3.1, 2.03, 3.17, 2.7, 1.15, 0.76], "H268–H269": [0.76, 0.76, 1.07, 2.52, 3.11, 2.05, 3.03]}}, "r²SCAN": {"distance_along_it_angstrom": [0.0, 1.05, 2.78, 4.28, 5.36, 6.92, 8.58], "uncorrected_energy_eV": [0.0, 0.01, 0.5, 0.24, 0.24, 0.52, 0.0], "lengths_angstrom": {"Ga138–H267": [1.53, 1.53, 1.67, 2.03, 2.05, 2.2, 3.3], "Ga138–H268": [3.59, 3.31, 2.23, 2.05, 2.04, 1.72, 1.53], "H267–H269": [2.64, 3.37, 2.02, 3.2, 2.61, 1.09, 0.76], "H268–H269": [0.76, 0.76, 0.97, 2.5, 3.2, 2.03, 3.07]}}}, "hydrogen's_vibrations_in_r²SCAN": {"moving_atoms_with_all_others_held": ["H267", "H268", "H269"], "harmonic_modes_per_cm": {"start": [196, 276, 350, 552, 568, 603, 749, 2127, 4144], "top": [216, 474, 575, 783, 1033, 1120, 1486, 1581, 2045], "end": [208, 276, 349, 551, 568, 603, 757, 2127, 4138]}, "note": "The top's unstable mode needs atoms that are held here, so it isn't among these, and the top's zero-point term keeps a mode too many.", "zero_point_energy_to_add_eV": {"barrier": {"H": -0.016, "D": -0.011}, "reverse_barrier": {"H": -0.016, "D": -0.012}, "reaction_energy": {"H": 0.001, "D": 0.001}}}, "rates": {"about": "Estimates as (kT/h) exp(−barrier/kT), with any zero-point term above, and with no entropy or tunnelling. They are for atoms that already lie as at that end, so the supply of a reactant isn't in them. A barrier under 0.15 eV has none, nor has a path with no top between its ends, or an end that is held or that lies over a dip. The isotope ratio is from the harmonic partition functions of the modes above. An error of 0.1 eV is a factor of 18 at 125 °C, and of 6 at 400 °C.", "forward at 125 °C": {"log10_per_second": {"HSE06": 5.9, "HISS": 4.8, "r²SCAN": 6.5, "r²SCAN+rVV10": 6.5, "RPBE": 5.8}, "spread_in_decades": 1.7, "rate_over_that_with_D_for_every_moving_H": 1.7}, "forward at 400 °C": {"log10_per_second": {"HSE06": 9.0, "HISS": 8.3, "r²SCAN": 9.4, "r²SCAN+rVV10": 9.4, "RPBE": 8.9}, "spread_in_decades": 1.1, "rate_over_that_with_D_for_every_moving_H": 1.5}, "reverse at 125 °C": {"log10_per_second": {"HSE06": 5.9, "HISS": 4.8, "r²SCAN": 6.5, "r²SCAN+rVV10": 6.5, "RPBE": 5.9}, "spread_in_decades": 1.7, "rate_over_that_with_D_for_every_moving_H": 1.7}, "reverse at 400 °C": {"log10_per_second": {"HSE06": 9.0, "HISS": 8.3, "r²SCAN": 9.4, "r²SCAN+rVV10": 9.4, "RPBE": 9.0}, "spread_in_decades": 1.1, "rate_over_that_with_D_for_every_moving_H": 1.5}}, "electrons_in_HSE06": {"gap of Al₀.₂₅Ga₀.₇₅N, eV": 3.72, "start": {"iao_charges": {"H267": -0.12, "H268": 0.06, "H269": 0.07, "Ga138": 0.68}, "localised orbitals over the valence edge of Al₀.₂₅Ga₀.₇₅N": [{"eV": -0.26, "spin": "both", "filling": 1.0, "largest_shares": {"H267": 0.2, "O152": 0.09, "N122": 0.07, "N124": 0.05}}]}, "top": {"iao_charges": {"H267": -0.07, "H268": 0.17, "H269": -0.08, "Ga138": 0.82}}, "end": {"iao_charges": {"H267": 0.07, "H268": -0.12, "H269": 0.06, "Ga138": 0.68}, "localised orbitals over the valence edge of Al₀.₂₅Ga₀.₇₅N": [{"eV": -0.26, "spin": "both", "filling": 1.0, "largest_shares": {"H268": 0.2, "O152": 0.09, "N122": 0.07, "N124": 0.05}}]}}, "ends_in_HSE06": {"start": [{"atom": "H267", "bonds_angstrom": {"Ga138": 1.531}}, {"atom": "H268", "bonds_angstrom": {"H269": 0.762}}, {"atom": "H269", "bonds_angstrom": {"H268": 0.762}}, {"atom": "Ga138", "bonds_angstrom": {"H267": 1.531, "N122": 1.973, "N124": 1.987, "N125": 2.002}, "bond_angles_degrees": [105.7, 105.7, 110.6, 110.7, 111.5, 112.2]}], "end": [{"atom": "H267", "bonds_angstrom": {"H269": 0.762}}, {"atom": "H268", "bonds_angstrom": {"Ga138": 1.53}}, {"atom": "H269", "bonds_angstrom": {"H267": 0.762}}, {"atom": "Ga138", "bonds_angstrom": {"H268": 1.53, "N122": 1.973, "N124": 1.987, "N125": 2.002}, "bond_angles_degrees": [105.7, 105.7, 110.5, 110.7, 111.5, 112.3]}]}, "near_atoms_in_HSE06_angstrom": {"start": {"H269": [0.28, -0.1, 0.38], "H268": [-0.29, -0.59, 0.25], "Ga137": [0.61, -0.39, -1.71], "H267": [-0.28, 2.45, 0.12], "O151": [2.29, 0.88, 0.07], "N121": [-1.17, -0.95, -2.21], "O266": [0.86, 1.42, 2.15], "N124": [1.01, 1.36, -2.25], "O153": [-2.8, -0.36, 0.03], "Ga138": [-0.33, 2.57, -1.41], "Al136": [-2.56, 0.23, -1.6], "Si191": [2.38, 1.09, 1.66], "O154": [0.36, -3.32, 0.13], "N122": [-2.08, 2.0, -2.12], "Ga140": [2.77, 1.77, -1.47], "O226": [-1.74, 1.9, 2.59], "Si198": [-0.22, 2.45, 2.77], "O259": [0.09, 3.92, 2.18], "N125": [0.12, 4.41, -2.04], "O152": [-3.08, 3.88, 0.15], "Ga148": [-3.35, 3.36, -1.57], "Ga107": [-2.05, 2.08, -4.06], "Ga110": [0.2, 4.37, -4.04]}, "top, those over 0.1 Å from the start": {"H269": [0.0, 0.0, 0.0], "H268": [-0.17, 1.05, 0.01], "Ga137": [0.57, -0.39, -1.52], "H267": [-0.34, 2.0, 0.04], "Ga138": [-0.32, 2.53, -1.58]}, "end, those over 0.1 Å from the start": {"H269": [-0.3, -0.59, 0.25], "H268": [-0.28, 2.45, 0.11], "H267": [0.27, -0.11, 0.38]}}, "other_routes_in_r²SCAN": ["Its top lies 0.00 eV over the given one's, and in it H267–H268 also forms and H267–H269 doesn't change as named."], "run_times": ["r²SCAN relaxation in our DFT code (266 atoms): 43 s on 16 vCPUs (AMD EPYC).", "r²SCAN single point with a search for lower states in our DFT code, 4 runs (266 to 268 atoms): 146 to 608 s each on 16 vCPUs (AMD EPYC, Intel Xeon).", "sketches of the reaction's routes from a model of springs: 3 s on 2 vCPUs (AMD EPYC).", "searches for saddles and their ends with a learned potential, and not DFT (268 atoms): 63 s on one shared H100.", "r²SCAN single point in our DFT code, 2 runs (268 atoms): 59 to 77 s each on 16 vCPUs (AMD EPYC, Intel Xeon).", "r²SCAN relaxation of a reaction's end in our DFT code, 4 runs (268 atoms): 177 to 1,068 s each on 16 vCPUs (AMD EPYC, Intel Xeon).", "search of the reaction's routes with the learned potential PET-MAD (268 atoms): 815 s on 16 vCPUs (Intel Xeon).", "r²SCAN elastic band in our DFT code, 2 runs (268 atoms): 1,839 to 2,764 s each on 16 vCPUs (AMD EPYC, Intel Xeon).", "HSE06 relaxation in our DFT code (266 atoms): 25 s on one H100.", "HSE06 single point with a search for lower states in our DFT code (266 atoms): 35 s on one H200.", "HSE06 relaxation of a reaction's end in our DFT code, 2 runs (268 atoms): 419 to 868 s each on 16 vCPUs (Intel Xeon, Intel Xeon 6975P-C).", "HSE06 elastic band in our DFT code (268 atoms): 5,462 s on 32 vCPUs (Intel Xeon).", "HSE06 single point with a search for lower states in our DFT code, 3 runs (268 atoms): 37 to 38 s each on one H100.", "HISS single point with a search for lower states in our DFT code, 4 runs (266 to 268 atoms): 52 to 73 s each on one H100.", "RPBE single point with a search for lower states in our DFT code, 4 runs (266 to 268 atoms): 127 to 324 s each on 16 vCPUs (AMD EPYC, Intel Xeon).", "r²SCAN+rVV10 single point with a search for lower states in our DFT code, 4 runs (266 to 268 atoms): 160 to 280 s each on 16 vCPUs (AMD EPYC, Intel Xeon).", "r²SCAN displacements of hydrogen in our DFT code, 3 runs (268 atoms): 535 to 1,180 s each on 16 vCPUs (AMD EPYC, Intel Xeon)."]}